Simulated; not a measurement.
{"formula": "Fe3Ni6Ga", "space_group": "P2_1/m", "property": "orbital make-up of the electronic states", "method": {"name": "r²SCAN, with Löwdin's projections of the states", "program": "our DFT code", "known_error": "In our tests on 61 crystals, our DFT code and VASP agreed within 0.05 eV on a centre and 1 point on a share nine times in ten, but another choice of orbitals often changes a share by 10 to 60% of itself, and typically moves a centre by 0.1 eV, or by 0.3 for an early metal's d and 0.7 for a metal's p."}, "notes": ["Our DFT code projects the states on free atoms' orbitals, made orthogonal by Löwdin's method, and our own script averages over energy, so counts and shares are approximate.", "A shell's centre is the mean energy of the middle 80% of its filled states, over all its element's atoms, and its marks are the means around their 10% and 90% points. Its count includes its share of the bonds, so a formally empty shell has one too.", "Energies are from the Fermi level, and states are counted down to −12 eV, or −17 for Ga 4s and Ga 4p. A shell may have gaps between its marks, so its centre is a mean and needn't be a level. Weight in a distant band can pull a mark far out, and the centre too.", "Densities of states are of both spins, and are converged to about 5%, except beside narrow peaks and in dips. Those at the Fermi level are averaged over about 0.1 eV, so beside a steep edge they take in its tail.", "The rest of the states lies in shells that aren't named, such as most elements' outer s, or in no orbital, as between the atoms. Most metals' empty p shells aren't projected on, so their neighbours' counts and shares take in part of that weight.", "The remaining notes are on the crystal's structure and ground state.", "r²SCAN puts the magnetic metals Cr, Fe and Co too low in energy beside many of their compounds, so one that has been made can seem unstable, most of all where that element is among its competing phases.", "r²SCAN can give a metal moments that are too large, or that the real one lacks, and can choose the wrong order."], "values": {"filled_shells": {"Fe 3d": {"electrons_per_atom": 6.6, "centre_eV": -3.22, "lower_mark_eV": -5.1, "upper_mark_eV": -1.0}, "Ni 3d": {"electrons_per_atom": 8.8, "centre_eV": -2.3, "lower_mark_eV": -4.2, "upper_mark_eV": -1.0}, "Ga 4s": {"electrons_per_atom": 1.2, "centre_eV": -7.63, "lower_mark_eV": -10.7, "upper_mark_eV": -2.8}, "Ga 4p": {"electrons_per_atom": 2.7, "centre_eV": -4.49, "lower_mark_eV": -8.3, "upper_mark_eV": -1.2}}, "states_at_the_fermi_level_per_eV_per_atom": 0.59, "mean_states_per_eV_per_atom_in_ranges_from_the_fermi_level": {"−1.5 to 0 eV": 1.32, "−0.3 to 0 eV": 0.53, "0 to 0.3 eV": 0.64, "0 to 1.5 eV": 0.71}, "shares_at_the_fermi_level_percent": {"Ni 3d": 53, "Fe 3d": 29, "Ga 4p": 4, "Ga 4s": 1, "the rest": 13}, "states_at_the_fermi_level_per_eV_per_atom_of_its_element": {"Fe 3d": 0.57, "Ni 3d": 0.53, "Ga 4s": 0.052, "Ga 4p": 0.22}}, "structure": {"cell": {"a": 7.857, "b": 3.57, "c": 7.989, "beta": 91.13}, "sites": [["Fe", "2e", 0.0545, 0.25, 0.401], ["Fe", "2e", 0.2491, 0.25, -0.0002], ["Fe", "2e", 0.8481, 0.25, 0.7943], ["Ni", "2e", 0.1446, 0.25, 0.7032], ["Ni", "2e", 0.3566, 0.25, 0.3016], ["Ni", "2e", 0.5507, 0.25, 0.9028], ["Ni", "2e", 0.6571, 0.25, 0.1884], ["Ni", "2e", 0.747, 0.25, 0.4936], ["Ni", "2e", 0.9513, 0.25, 0.0997], ["Ga", "2e", 0.4421, 0.25, 0.6152]], "relaxed_in": "r²SCAN", "starting_structure": "a calculated one from the Alexandria database"}, "ground_state": {"method": "r²SCAN", "program": "our DFT code", "energy_above_hull_meV_per_atom": 27, "magnetic_order": "ferromagnetic"}, "notes_on_the_results": {"notes": ["Within 1.5 eV of the Fermi level the density of states, per eV and atom and averaged over about 0.1 eV, is highest (2.81) at −1.40 eV. Within 1.5 eV of the Fermi level it is lowest (0.53) at −0.25 eV."]}, "run_times": {"this_property": ["Our DFT code, r²SCAN single point with density of states (20 atoms, 250 k-points, 1,458-point k-mesh for the density of states, spin-polarised): 13 min on 16 vCPUs (Intel Xeon)."]}}